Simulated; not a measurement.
{"formula": "C16H13N3O5", "space_group": "P2_1", "property": "Bader charges", "method": {"name": "r²SCAN+rVV10, with Bader's analysis of an all-electron density by linearised augmented plane waves (LAPW), on the structure that was relaxed by PAW", "program": "dft", "known_error": "We give no figure for the error by LAPW, which is used since the crystal has a C–C bond under 1.3 Å. How the electrons of a short C–C bond, triple or double, are divided between its two carbons is sensitive to the method and the basis, so those carbons' own charges are less sure than an element's mean."}, "notes": ["Sites are numbered by element in the order of the structure's list, and are given only where an element's atoms differ by 0.05 e or more.", "A Bader charge is not an oxidation state: in a salt it's usually smaller, and in an alloy it also counts how the atoms share the space.", "Our own script averages the atoms' charges, and gives any maximum of the density on a bond between two like atoms of a non-metal or metalloid to those atoms.", "The remaining notes are on the crystal's structure and ground state.", "In a crystal of molecules, the gap in r²SCAN+rVV10 was typically 35 to 45% narrower than by G₀W₀ in our tests."], "structure": {"cell": {"a": 7.067, "b": 9.24, "c": 10.777, "beta": 91.15}, "sites": [["C", "2a", 0.0401, 0, 0.363], ["C", "2a", 0.0561, 0.6272, 0.6995], ["C", "2a", 0.0732, 0.6381, 0.8286], ["C", "2a", 0.1311, 0.7385, 0.628], ["C", "2a", 0.1627, 0.756, 0.8845], ["C", "2a", 0.2214, 0.8566, 0.6835], ["C", "2a", 0.2329, 0.9575, 0.3124], ["C", "2a", 0.2377, 0.8659, 0.8119], ["C", "2a", 0.2375, 0.4294, 0.191], ["C", "2a", 0.2646, 0.4109, 0.0644], ["C", "2a", 0.2872, 0.3223, 0.274], ["C", "2a", 0.34, 0.2836, 0.0247], ["C", "2a", 0.3815, 0.1631, 0.1064], ["C", "2a", 0.3904, 0.0733, 0.3222], ["C", "2a", 0.4155, 0.1272, 0.4477], ["C", "2a", 0.4269, 0.1691, 0.5533], ["H", "2a", 0.0127, 0.5539, 0.8859], ["H", "2a", 0.0509, 0.4044, 0.6474], ["H", "2a", 0.0526, 0.022, 0.4624], ["H", "2a", 0.1184, 0.7318, 0.5277], ["H", "2a", 0.1741, 0.7621, 0.9849], ["H", "2a", 0.2214, 0.9228, 0.2159], ["H", "2a", 0.2343, 0.497, -0.0005], ["H", "2a", 0.2721, 0.3362, 0.373], ["H", "2a", 0.2854, 0.8637, 0.3645], ["H", "2a", 0.2785, 0.9414, 0.6258], ["H", "2a", 0.3081, 0.9572, 0.856], ["H", "2a", 0.438, 0.203, 0.6481], ["H", "2a", 0.4779, 0.5245, 0.7096], ["O", "2a", 0.0749, 0.6405, 0.1605], ["O", "2a", 0.1553, 0.581, 0.3492], ["O", "2a", 0.283, 0.3424, 0.8208], ["O", "2a", 0.4301, 0.0417, 0.0769], ["O", "2a", 0.4931, 0.6889, 0.1375], ["N", "2a", 0.151, 0.5596, 0.2367], ["N", "2a", 0.353, 0.1959, 0.234], ["N", "2a", 0.3783, 0.2699, 0.8939]], "relaxed_in": "r²SCAN+rVV10", "starting_structure": "a measured one from the Crystallography Open Database"}, "values": {"mean_charges_e": {"C": 0.17, "H": 0.07, "O": -0.64, "N": -0.14}, "charges_of_unlike_sites_e": {"C1": 0.05, "C2": -0.03, "C3": -0.04, "C4": -0.04, "C5": -0.04, "C6": -0.04, "C7": 0.06, "C8": -0.04, "C9": 0.34, "C10": 0.09, "C11": 0.6, "C12": 0.29, "C13": 1.42, "C14": 0.39, "C15": -0.35, "C16": 0.0, "H1": 0.02, "H2": 0.03, "H3": 0.02, "H4": 0.05, "H5": 0.06, "H6": 0.04, "H7": 0.15, "H8": 0.16, "H9": 0.02, "H10": 0.04, "H11": 0.05, "H12": 0.22, "H13": 0.11, "O1": -0.49, "O2": -0.5, "O3": -0.49, "O4": -1.2, "O5": -0.5, "N1": 0.38, "N2": -1.21, "N3": 0.39}, "mean_basin_volumes_Å3": {"C": 10.0, "H": 6.1, "O": 16.3, "N": 8.0}}, "ground_state": {"method": "r²SCAN+rVV10", "program": "dft", "energy_above_hull_meV_per_atom": 459, "magnetic_order": "none"}, "notes_on_the_results": {"notes": ["The DFT code warned that the density is so flat near the carbons of a short C–C bond that a maximum could easily appear or vanish there, and that even a small error or strain could then change such an atom's charge by over 1 e.", "The basins leave out 2% of the cell, where the density is under 0.001 electrons per bohr³.", "The remaining notes are on the crystal's structure and ground state.", "Its volume ends 5% smaller than in the measured structure from which it began. The calculation leaves out thermal and zero-point expansion."]}, "run_times": {"this_property": ["r²SCAN+rVV10 all-electron LAPW single point with Bader charges (74 atoms, 60 k-points): 24 min on 16 vCPUs (Intel Xeon)."]}}